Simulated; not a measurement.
{"formula": "Sn2SeS", "space_group": "Pmc2_1", "property": "infrared spectrum", "method": {"name": "r²SCAN+rVV10, from the harmonic vibrations at Γ and the Born charges, with the response to a field in r²SCAN", "program": "dft", "known_error": "In our tests of r²SCAN on 200 measured infrared and Raman lines of 41 crystals, half of the frequencies were within 1.6% and nine in ten within 7%, soft ones worst, but no intensity was compared with a measurement."}, "notes": ["By symmetry, the optical modes are 4A2, seen in Raman spectra alone; and 7A1 + 3B1 + 7B2, seen in both Raman and infrared spectra.", "Only a few kinds of bond are examined in naming a mode's motion, so it may also stretch others.", "The lines are at their harmonic, transverse frequencies. Stability away from Γ wasn't calculated. Intensities are areas, averaged over directions and for a mole of the formula as it's written. A relative one has the largest as 100, and is null where symmetry forbids the line. Brackets give the direction of the field that is absorbed. Only the main shares of the kinetic energy are given.", "The values leave out spin–orbit coupling."], "caution": "The crystal's structure or ground state is in some doubt; see the notes after the results.", "values": {"infrared_active_lines": 17, "strongest_line_cm-1": 130, "its_intensity_km_per_mol": 500, "total_intensity_km_per_mol": 2247, "highest_polar_longitudinal_frequency_cm-1": 279, "lines": [{"frequency_cm-1": 38, "symmetry": "A1 (∥ c)", "relative_intensity": 0, "raman_active": true, "kinetic_energy": "Sn 77%, Se 16%"}, {"frequency_cm-1": 41, "symmetry": "A2", "relative_intensity": null, "raman_active": true, "kinetic_energy": "Sn 71%, Se 23%"}, {"frequency_cm-1": 56, "symmetry": "A2", "relative_intensity": null, "raman_active": true, "kinetic_energy": "Sn 88%"}, {"frequency_cm-1": 57, "symmetry": "B2 (∥ b)", "relative_intensity": 0, "raman_active": true, "kinetic_energy": "Sn 75%"}, {"frequency_cm-1": 63, "symmetry": "B1 (∥ a)", "relative_intensity": 0, "raman_active": true, "kinetic_energy": "Sn 88%"}, {"frequency_cm-1": 66, "symmetry": "A1 (∥ c)", "relative_intensity": 2, "raman_active": true, "kinetic_energy": "Sn 79%, Se 18%"}, {"frequency_cm-1": 83, "symmetry": "A1 (∥ c)", "relative_intensity": 0, "raman_active": true, "kinetic_energy": "Sn 74%, Se 15%"}, {"frequency_cm-1": 84, "symmetry": "B2 (∥ b)", "relative_intensity": 0, "raman_active": true, "kinetic_energy": "Sn 81%"}, {"frequency_cm-1": 88, "symmetry": "B2 (∥ b)", "relative_intensity": 10, "raman_active": true, "kinetic_energy": "Sn 71%, Se 22%"}, {"frequency_cm-1": 130, "symmetry": "B1 (∥ a)", "relative_intensity": 100, "raman_active": true, "kinetic_energy": "Se 61%, Sn 36%", "motion": "stretches Sn–Se"}, {"frequency_cm-1": 131, "symmetry": "A1 (∥ c)", "relative_intensity": 73, "raman_active": true, "kinetic_energy": "Se 61%, Sn 37%", "motion": "stretches Sn–Se"}, {"frequency_cm-1": 134, "symmetry": "A2", "relative_intensity": null, "raman_active": true, "kinetic_energy": "Se 68%, Sn 32%", "motion": "stretches Sn–Se"}, {"frequency_cm-1": 151, "symmetry": "B2 (∥ b)", "relative_intensity": 26, "raman_active": true, "kinetic_energy": "Se 54%, Sn 45%", "motion": "stretches Sn–Se"}, {"frequency_cm-1": 156, "symmetry": "A1 (∥ c)", "relative_intensity": 2, "raman_active": true, "kinetic_energy": "Se 64%, Sn 36%", "motion": "stretches Sn–Se"}, {"frequency_cm-1": 162, "symmetry": "B2 (∥ b)", "relative_intensity": 41, "raman_active": true, "kinetic_energy": "Se 67%, Sn 26%", "motion": "stretches Sn–Se"}, {"frequency_cm-1": 190, "symmetry": "A2", "relative_intensity": null, "raman_active": true, "kinetic_energy": "S 89%", "motion": "stretches Sn–S"}, {"frequency_cm-1": 192, "symmetry": "B1 (∥ a)", "relative_intensity": 69, "raman_active": true, "kinetic_energy": "S 84%", "motion": "stretches Sn–S"}, {"frequency_cm-1": 212, "symmetry": "A1 (∥ c)", "relative_intensity": 22, "raman_active": true, "kinetic_energy": "S 81%, Sn 18%", "motion": "stretches Sn–S"}, {"frequency_cm-1": 219, "symmetry": "B2 (∥ b)", "relative_intensity": 28, "raman_active": true, "kinetic_energy": "S 80%, Sn 17%", "motion": "stretches Sn–S"}, {"frequency_cm-1": 234, "symmetry": "A1 (∥ c)", "relative_intensity": 61, "raman_active": true, "kinetic_energy": "S 88%", "motion": "stretches Sn–S"}, {"frequency_cm-1": 272, "symmetry": "B2 (∥ b)", "relative_intensity": 11, "raman_active": true, "kinetic_energy": "S 81%, Sn 16%", "motion": "stretches Sn–S"}]}, "structure": {"cell": {"a": 4.034, "b": 4.538, "c": 11.339}, "sites": [["Sn", "2a", 0, 0.1071, 0], ["Sn", "2b", 0.5, 0.3547, 0.2362], ["Se", "2a", 0, 0.2367, 0.7602], ["S", "2b", 0.5, 0.2631, 0.4642]], "relaxed_in": "r²SCAN+rVV10", "starting_structure": "a calculated one from the Materials Project"}, "ground_state": {"method": "r²SCAN+rVV10", "program": "dft", "energy_above_hull_meV_per_atom": 5, "magnetic_order": "none"}, "notes_on_the_results": {"notes": ["The Born charges, as means over directions and each element's atoms, are 3.52 for Sn, −3.63 for Se and −3.42 for S. A line's dipole needn't follow from the mean Born charges, since their principal values run from 2.50 to 4.32 for Sn, from −4.28 to −2.91 for Se and from −4.02 to −2.39 for S.", "The remaining notes are on the crystal's structure and ground state.", "At its size, the gap in r²SCAN+rVV10 is typically 20 to 40% too narrow, by our tests, and can be under half the real one."]}, "run_times": {"this_property": ["r²SCAN+rVV10 finite-difference Γ-point phonons with their ground state (8 atoms, 100 k-points): 1.8 min on 4 vCPUs (AMD EPYC 9R45).", "r²SCAN DFPT permittivity and Born charges with their ground state (8 atoms, 100 k-points, 440-point k-mesh for the density and further k-points of its own for the field's response): 4.7 min on 4 vCPUs (AMD EPYC).", "Together these used 26 vCPU-minutes."]}}